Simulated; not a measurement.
{"formula": "AgCu3V4O12", "space_group": "Im-3", "property": "band gap", "method": {"name": "HSE06, without phonons or spin–orbit coupling", "program": "dft", "known_error": "In our tests on 44 magnetic insulators of 3d metals, HSE06 missed the measured gap, mostly an edge of absorption, by 0.7 eV on average, and was usually too wide."}, "notes": ["The least direct gap is taken within one spin.", "HSE06's band edges were sought on its k-mesh, at points where the ground state's bands lie at or near their edges, and where its own levels pointed to a narrower gap. So a place that symmetry doesn't fix is usually taken from those bands, and is only rough.", "HSE06 can hold up moments and open a false gap in a compound that is really a metal, as many with one d electron or a mixed valence are.", "Coordinates of k are in the reciprocal axes of the conventional cell.", "The remaining notes are on the crystal's structure and ground state.", "The measured crystal that matches it was made under high pressure, and may be only metastable at normal pressure.", "r²SCAN binds monovalent Cu in oxides too weakly against divalent Cu and the metal, by about 0.1 eV for each Cu atom in our test against measurement. So it makes Cu₂O unstable against CuO and Cu, though the real one is stable.", "Without a U, r²SCAN can turn an insulating oxide or halide with moments into a metal.", "r²SCAN can give a metal moments that are too large, or that the real one lacks, and can choose the wrong order."], "caution": "Some of these results are doubtful; see the notes after them.", "structure": {"cell": {"a": 7.252}, "sites": [["Ag", "2a", 0, 0, 0], ["Cu", "6b", 0, 0.5, 0.5], ["V", "8c", 0.25, 0.25, 0.25], ["O", "24g", 0, 0.1875, 0.3053]], "relaxed_in": "r²SCAN", "starting_structure": "a measured one from the Crystallography Open Database"}, "values": {"band_gap_eV": 0.92, "gap_type": "indirect", "valence_top_at": "near k = (0.49, 0.49, 0)", "conduction_bottom_at": "H", "least_direct_gap_eV": 1.24, "least_direct_gap_at": "near k = (0.49, 0.49, 0)", "sizes_of_the_largest_moments_within_atomic_spheres_μB": {"V": 0.76, "Cu": 0.7}}, "ground_state": {"method": "r²SCAN", "program": "dft", "energy_above_hull_meV_per_atom": 63, "band_gap_eV": 0.0, "magnetic_order": "ferrimagnetic"}, "notes_on_the_results": {"notes": ["Both edges belong to the spin of the negative moments.", "HSE06's state is the lower of two that were found with the d or f orbitals filled differently, by 42 meV per atom.", "The structure was relaxed as a metal's, since r²SCAN leaves it no gap."]}, "run_times": {"this_property": ["HSE06 single point with band energies, 4 runs (20 atoms, 5×5×5 k-mesh, spin-polarised): from 7.6 min (bands at 6 k-points) to 17 min (bands at 18 k-points) on 16 vCPUs (AMD EPYC), summing to 53 min.", "PBEsol+U single point, 3 runs (20 atoms, 3×3×3 k-mesh, spin-polarised): 9 to 29 s each on 4 vCPUs (AMD EPYC), summing to 60 s.", "PBEsol+U search for the lowest filling of the orbitals (20 atoms, 3×3×3 k-mesh, spin-polarised, light settings): 3.5 min on 4 vCPUs (AMD EPYC).", "PBEsol+U single point (20 atoms, 3×3×3 k-mesh, spin-polarised): 9 s on 4 vCPUs (AMD EPYC).", "Together these used 15 vCPU-hours."]}}